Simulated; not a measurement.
{"series": "O on Ge's site in ordered SiGe, at each charge, as a scatterer of heat", "what_changes": "the charge", "about": "These values are gathered from the members' own records, and the series may have further members that aren't given here. A pair of members is compared in the methods that have both. The methods disagree on it if two put it in opposite orders, each by more than any stated margin, and it's otherwise too close to tell if one is within that margin. Signs are counted likewise. A percentage is null where the mean size is within the margin. Agreement between methods doesn't show that they're right.", "quantities": [{"quantity": "the thermal resistivity that 1e20 defects per cm³ add at 300 K, in m K/kW", "methods_and_checks": ["Each value is from VASP's force constants in that method, our T-matrix for one defect, and phono3py's Boltzmann equation, with our own sum over the three lowest branches. HSE06 and PBEsol take part of their force constants from r²SCAN, so the three aren't independent. Scattering by free carriers is left out, and for dopants that give them the measured added resistivity is typically four times r²SCAN's. For other impurities r²SCAN's is typically off by a factor of 1.6, either way. Both missed our pass mark of 1.5. Defects nearly always lower the conductivity, so the tally of signs says little here."], "members": [{"member": "a charge of 0", "note": "In r²SCAN the guest has moved 1.2 Å off the site of the Ge that it replaces, so it isn't a plain substitution, and is more like an interstitial beside a vacancy.", "r²SCAN": 22.2, "HSE06": 19.6, "PBEsol": 21.4}, {"member": "a charge of −1", "note": "It's rough in PBEsol, for a reason that its own record gives. In r²SCAN the guest has moved 1.2 Å off the site of the Ge that it replaces, so it isn't a plain substitution, and is more like an interstitial beside a vacancy.", "r²SCAN": 20.5, "HSE06": 19.9, "PBEsol": 26.0}], "agreement": {"all methods": {"on_each_member's_sign": {"agree": 2, "disagree": 0}, "on_each_pair's_order": {"agree": 0, "disagree": 1}}, "HSE06 against r²SCAN": {"on_each_member's_sign": {"agree": 2, "disagree": 0}, "on_each_pair's_order": {"agree": 0, "disagree": 1}, "mean_difference": -1.6, "mean_absolute_difference_as_percent_of_the_mean_size": 7.5, "mean_absolute_difference_in_changes_between_members_as_percent_of_their_mean_size": 117.6}, "PBEsol against r²SCAN": {"on_each_member's_sign": {"agree": 2, "disagree": 0}, "on_each_pair's_order": {"agree": 0, "disagree": 1}, "mean_difference": 2.35, "mean_absolute_difference_as_percent_of_the_mean_size": 14.8, "mean_absolute_difference_in_changes_between_members_as_percent_of_their_mean_size": 370.6}}}, {"quantity": "the fall in the conductivity, as a mean over directions, at 300 K with 1e20 defects per cm³, in per cent", "methods_and_checks": ["Each value is from VASP's force constants in that method, our T-matrix for one defect, and phono3py's Boltzmann equation, with our own sum over the three lowest branches. HSE06 and PBEsol take part of their force constants from r²SCAN, so the three aren't independent. Scattering by free carriers is left out, and for dopants that give them the measured added resistivity is typically four times r²SCAN's. For other impurities r²SCAN's is typically off by a factor of 1.6, either way. Both missed our pass mark of 1.5. Defects nearly always lower the conductivity, so the tally of signs says little here."], "members": [{"member": "a charge of 0", "note": "In r²SCAN the guest has moved 1.2 Å off the site of the Ge that it replaces, so it isn't a plain substitution, and is more like an interstitial beside a vacancy.", "r²SCAN": 74.0, "HSE06": 72.3, "PBEsol": 69.6}, {"member": "a charge of −1", "note": "It's rough in PBEsol, for a reason that its own record gives. In r²SCAN the guest has moved 1.2 Å off the site of the Ge that it replaces, so it isn't a plain substitution, and is more like an interstitial beside a vacancy.", "r²SCAN": 72.4, "HSE06": 72.6, "PBEsol": 73.6}], "agreement": {"margin": 1.0, "all methods": {"on_each_member's_sign": {"agree": 2, "disagree": 0}, "on_each_pair's_order": {"agree": 0, "disagree": 1}}, "HSE06 against r²SCAN": {"on_each_member's_sign": {"agree": 2, "disagree": 0}, "on_each_pair's_order": {"agree": 0, "disagree": 0, "too_close_to_tell": 1}, "mean_difference": -0.75, "mean_absolute_difference_as_percent_of_the_mean_size": 1.3, "mean_absolute_difference_in_changes_between_members_as_percent_of_their_mean_size": 118.7}, "PBEsol against r²SCAN": {"on_each_member's_sign": {"agree": 2, "disagree": 0}, "on_each_pair's_order": {"agree": 0, "disagree": 1}, "mean_difference": -1.6, "mean_absolute_difference_as_percent_of_the_mean_size": 3.8, "mean_absolute_difference_in_changes_between_members_as_percent_of_their_mean_size": 350.0}}}, {"quantity": "the guest's mean stiffness against being moved alone, as a change in per cent from that of the atom that it replaces", "methods_and_checks": ["Each value is from VASP's force constants in that method, our T-matrix for one defect, and phono3py's Boltzmann equation, with our own sum over the three lowest branches. HSE06 and PBEsol take part of their force constants from r²SCAN, so the three aren't independent. Scattering by free carriers is left out, and for dopants that give them the measured added resistivity is typically four times r²SCAN's. For other impurities r²SCAN's is typically off by a factor of 1.6, either way. Both missed our pass mark of 1.5."], "members": [{"member": "a charge of 0", "note": "In r²SCAN the guest has moved 1.2 Å off the site of the Ge that it replaces, so it isn't a plain substitution, and is more like an interstitial beside a vacancy.", "r²SCAN": 11.0, "HSE06": 8.0, "PBEsol": 8.0}, {"member": "a charge of −1", "note": "It's rough in PBEsol, for a reason that its own record gives. In r²SCAN the guest has moved 1.2 Å off the site of the Ge that it replaces, so it isn't a plain substitution, and is more like an interstitial beside a vacancy.", "r²SCAN": 18.0, "HSE06": 17.0, "PBEsol": 14.0}], "agreement": {"margin": 2.0, "all methods": {"on_each_member's_sign": {"agree": 2, "disagree": 0}, "on_each_pair's_order": {"agree": 1, "disagree": 0}}, "HSE06 against r²SCAN": {"on_each_member's_sign": {"agree": 2, "disagree": 0}, "on_each_pair's_order": {"agree": 1, "disagree": 0}, "mean_difference": -2.0, "mean_absolute_difference_as_percent_of_the_mean_size": 13.8, "mean_absolute_difference_in_changes_between_members_as_percent_of_their_mean_size": 28.6}, "PBEsol against r²SCAN": {"on_each_member's_sign": {"agree": 2, "disagree": 0}, "on_each_pair's_order": {"agree": 1, "disagree": 0}, "mean_difference": -3.5, "mean_absolute_difference_as_percent_of_the_mean_size": 24.1, "mean_absolute_difference_in_changes_between_members_as_percent_of_their_mean_size": 14.3}}}]}